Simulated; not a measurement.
{"formula": "TiNiAl", "space_group": "P-62m", "property": "plasma frequency and Fermi velocity", "method": {"name": "r²SCAN", "program": "The DFT code and BoltzTraP2 26.3.1", "known_error": "In our tests on 28 metals, its plasma frequencies missed the measured ones by 13% in the median and were mostly too high, most of all in the magnets Fe and FeSn, at 1.7 and 2.6 times the measured."}, "notes": ["BoltzTraP2 interpolated the bands from 360 irreducible k-points. The sums over the Fermi surface are at 300 K, without spin–orbit coupling. The plasma frequency is Drude's, unscreened. All electrons are taken to have one mean free path λ, which isn't calculated. Correlations that make electrons heavier are left out."], "caution": "Some of these results are doubtful; see the notes after them.", "structure": {"cell": {"a": 6.744, "c": 3.169}, "sites": [["Ti", "3f", 0.4004, 0, 0], ["Ni", "1a", 0, 0, 0], ["Ni", "2d", "1/3", "2/3", 0.5], ["Al", "3g", 0.738, 0, 0.5]], "relaxed_in": "r²SCAN", "starting_structure": "a calculated one from the Alexandria database"}, "values": {"plasma_frequency_eV": 2.32, "rms_fermi_velocity_1e5_m_per_s": 2.32, "resistivity_times_mean_free_path_1e-16_ohm_m2": 24.5, "lowest_plasma_frequency_eV": 0.75, "highest_plasma_frequency_eV": 3.87, "resistivity_times_mean_free_path_along_best_axis_1e-16_ohm_m2": 9.1, "resistivity_times_mean_free_path_along_worst_axis_1e-16_ohm_m2": 159}, "ground_state": {"method": "r²SCAN", "program": "dft", "energy_above_hull_meV_per_atom": 0, "magnetic_order": "none"}, "notes_on_the_results": {"notes": ["The plasma frequency is 0.75 eV in the ab plane and 3.87 along c, with a root mean square of 2.32. On their own k-mesh, these sums have 0.53 states per eV and atom at the Fermi level.", "The resistivity times λ is 159 × 10⁻¹⁶ Ω m² in the ab plane and 9.10 along c, with a harmonic mean of 24.5.", "Its free electrons move almost only along one direction. Such a metal often opens a gap by a Peierls distortion, which needs a larger cell or less symmetry than the relaxation allows.", "The remaining notes are on the crystal's structure and ground state.", "Learned potentials relaxed some other structures of this formula and put them higher, and DFT didn't calculate them, so one may still be lower."]}, "run_times": {"this_property": ["r²SCAN single point with band energies, 2 runs (9 atoms, 432 k-points): 20 s (bands at 64 k-points) and 22 s (bands at 154 k-points) on 4 vCPUs (AMD EPYC).", "r²SCAN single point with band energies, 3 runs (9 atoms, 432 k-points): from 12 s (bands at 360 k-points) to 19 s (bands at 320 k-points) on 16 vCPUs (AMD EPYC), summing to 47 s.", "BoltzTraP2, band interpolation and Boltzmann transport, 3 runs (9 atoms, 7 bands): from 3 s (64 irreducible k-points) to 4 s (360 irreducible k-points) on 4 vCPUs (Intel Xeon), summing to 11 s.", "Together these used 16 vCPU-minutes."]}}